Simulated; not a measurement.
{"formula": "RbNaScF5", "space_group": "C2/c", "property": "Bader charges", "method": {"name": "r²SCAN, with Bader's analysis of the density", "program": "our DFT code", "known_error": "In our tests on over 100 crystals, our DFT code's and VASP's mean charges of an element differed by 0.01 e in the median, and by about 0.3 e at most, in perchlorates, where our DFT code's match a calculation with all the electrons."}, "notes": ["A Bader charge is not an oxidation state: in a salt it's usually smaller, and in an alloy it also counts how the atoms share the space.", "Our own script averages the atoms' charges, and gives any maximum of the density on a bond between two like atoms of a non-metal or metalloid to those atoms.", "The remaining notes are on the crystal's structure and ground state.", "The gap of a halide in r²SCAN is typically 25 to 35% too narrow, by our tests."], "structure": {"cell": {"a": 7.056, "b": 10.36, "c": 7.885, "beta": 108.12}, "sites": [["Rb", "4e", 0, 0.334, 0.25], ["Na", "4e", 0, 0.681, 0.25], ["Sc", "4a", 0, 0, 0], ["F", "4e", 0, 0.0535, 0.25], ["F", "8f", 0.086, 0.1806, 0.5797], ["F", "8f", 0.2128, 0.4464, 0.9369]], "relaxed_in": "r²SCAN", "starting_structure": "a calculated one from the Alexandria database"}, "values": {"mean_charges_e": {"Rb": 0.92, "Na": 0.91, "Sc": 2.25, "F": -0.81}, "mean_basin_volumes_Å3": {"Rb": 26.8, "Na": 9.2, "Sc": 8.1, "F": 17.9}}, "ground_state": {"method": "r²SCAN", "program": "our DFT code", "energy_above_hull_meV_per_atom": 48, "magnetic_order": "none"}, "notes_on_the_results": {"notes": ["The basins leave out 2% of the cell, where the density is under 0.001 electrons per bohr³."]}, "run_times": {"this_property": ["Our DFT code, r²SCAN single point with Bader charges (16 atoms, 180 k-points): 13 s on 16 vCPUs (Intel Xeon)."]}}